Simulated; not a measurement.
{"formula": "AgBi(SeO4)2", "space_group": "I-4", "property": "refractive index and optical absorption", "method": {"name": "r²SCAN by independent particles, moved to HSE06's gap, without excitons, local fields, phonons or spin–orbit coupling", "program": "dft", "known_error": "In our tests on 54 crystals with direct gaps over 1.2 eV, it missed the refractive index measured below the gap by 3% on average, while Abbe numbers were about a quarter too high, and absorption near the edge was often only half the measured."}, "notes": ["If p, d or f levels of Bi form a band edge, spin–orbit coupling mixes them, which can brighten a weak or forbidden transition, though not one that parity forbids.", "The onsets share the error of HSE06's gap. In our tests on 56 compounds of Tl, Pb or Bi, HSE06 without spin–orbit coupling missed the measured gap by 0.5 eV on average, and was usually too wide.", "Coordinates of k are in the reciprocal axes of the conventional cell.", "The remaining notes are on the crystal's structure and ground state.", "r²SCAN puts Cu's and Ag's filled d levels too high, so such a compound's gap is typically 0.8 to 1.5 eV too narrow, and can close.", "With spin–orbit coupling a gap in r²SCAN is usually too narrow, so it needn't be nearer the real one than the gap without."], "caution": "Some of these results are doubtful; see the notes after them.", "values": {"refractive_index_at_long_wavelengths": 2.07, "electronic_permittivity": 4.29, "refractive_index_at_589_nm": 2.13, "refractive_index_at_589_nm_by_polarisation": {"across c": 2.14, "along c": 2.12}, "birefringence_at_long_wavelengths": 0.02, "birefringence_at_589_nm": 0.018, "abbe_number": 24, "onset_of_direct_absorption_at_1_per_μm_eV": 3.88, "onset_above_band_gap_eV": 0.27, "onset_of_direct_absorption_at_10_per_μm_eV": 4.17, "direct_absorption_at_589_nm_per_μm": 0, "efficiency_of_an_ideal_solar_cell_0.5_μm_thick_by_direct_absorption_percent": 0.1}, "structure": {"cell": {"a": 5.12, "c": 11.748}, "sites": [["Ag", "2a", 0, 0, 0], ["Bi", "2c", 0, 0.5, 0.25], ["Se", "2b", 0, 0, 0.5], ["Se", "2d", 0, 0.5, 0.75], ["O", "8g", 0.1276, 0.2372, 0.4216], ["O", "8g", 0.1349, 0.7391, 0.8247]], "relaxed_in": "r²SCAN", "starting_structure": "a calculated one, made by putting other elements into a structure from the Materials Project or the Crystallography Open Database and relaxing it with the learned potential PET-OMat"}, "ground_state": {"method": "r²SCAN", "program": "dft", "energy_above_hull_meV_per_atom": 0, "magnetic_order": "none"}, "notes_on_the_results": {"notes": ["Every transition is moved up by 1.24 eV, which makes the least direct gap 3.87 eV, as in HSE06. The band gap in HSE06 is 3.61 eV, and without phonons nothing is absorbed between the two.", "The transition across r²SCAN's least direct gap, at a point near k = (0.14, 0.54, 0), is weak: its Kane energy 2|p|²/m is 0.29 eV, as a mean over polarisations (0.34 across c and 0.19 along c). The first transition at that point whose mean Kane energy is 1 eV or more lies 1.37 eV higher.", "The polarisations' onsets lie close together: their spread, from where one reaches 1 per μm to where all do, is 0.02 eV.", "Up to 11 eV, the mean ε₂, smoothed, has peaks of 2.1 at 4.7 eV, 4.6 at 5.9 eV, 4.4 at 7.2 eV and 3.7 at 8.9 eV.", "Spin–orbit coupling, which is left out, narrows the least direct gap by 1.00 eV, and may move the onsets by as much. A solar cell's efficiency could be far from this one."]}, "run_times": {"this_property": ["HSE06 single point with band energies (12 atoms, 75 k-points, bands at 6 k-points): 34 s on 16 vCPUs (AMD EPYC).", "r²SCAN single point with independent-particle optics, 2 runs (12 atoms, 128 k-points): 19 s (1 k-point for the optics, 19 empty bands) and 2.2 min (35 empty bands) on 4 vCPUs (AMD EPYC).", "Together these used 19 vCPU-minutes."]}}